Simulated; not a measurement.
{"formula": "InVO4", "space_group": "C2/m", "property": "relaxed structure and formation energy", "method": {"name": "r²SCAN", "program": "dft", "known_error": "On oxides and halides in our tests, it missed measured formation enthalpies by 0.07 eV per atom and volumes by 1% on average. Its competing phases and elements may have used any of our builds. Put on one zero, their energies agreed within 0.13 meV per atom in nine of ten, but about one magnetic run in fifty ended in another state."}, "notes": ["The hull is built from a list of measured and predicted phases of these elements, in the same method. Most of those were relaxed by a learned potential and then loosely by DFT, which in a few left the potential's cell as it was.", "In our tests the cohesive energies of 22 transition metals missed by 0.4 eV per atom on average, and a compound carries its elements' errors in proportion.", "A label such as O1 counts that element's sites, in the structure's order.", "A crystal with this formula and space group has been made, but this one began from another, predicted structure, and needn't have the same arrangement of atoms.", "The formation energy is relative to tetragonal In, bcc V and O₂ molecules.", "In our tests on thirteen oxides of pentavalent V, the gap in r²SCAN was from 13% narrower than the measured one to 30% wider, and more often wider."], "values": {"formation_energy_eV_per_atom": -2.169, "energy_above_hull_meV_per_atom": 112, "cohesive_energy_eV_per_atom": 5.24, "band_gap_eV": 2.33, "gap_is_direct": false, "least_direct_gap_eV": 2.51, "density_g_per_cm3": 4.86, "volume_Å3_per_atom": 13.09, "magnetic_order": "none", "dimensions_of_bonding": 3, "is_polar": false, "nearest_neighbours_Å": {"V–O": 1.65, "In–O": 2.03}, "neighbours": {"In": "6 O at 2.03 to 2.38 Å", "V": "6 O (5 at 1.65 to 2.08 and 1 at 2.44 Å) [VO₆ octahedron, uneven bonds, angles 74 to 105°]", "O1": "2 V at 1.70 and 2.44 Å and 1 In at 2.10 Å", "O2": "1 V at 1.65 Å and 1 In at 2.11 Å (V–O–In 173°)", "O3": "3 In (2 at 2.03 and 1 at 2.34 Å) and 1 V at 2.08 Å", "O4": "2 V at 1.90 Å (154° apart) and 1 In at 2.38 Å"}, "shortest_distances_of_other_pairs_Å": {"In–V": 3.31, "V–V": 3.32, "In–In": 3.36}, "lowest_mixture_of_other_formulas": [{"formula": "InV3O9", "space_group": "C2/c", "share_of_atoms": 0.722, "formation_energy_eV_per_atom": -2.385, "structure_is_from": "Alexandria"}, {"formula": "In2O3", "space_group": "Ia-3", "share_of_atoms": 0.278, "formation_energy_eV_per_atom": -1.851, "structure_is_from": "the Materials Project"}], "energy_above_that_mixture_meV_per_atom": 68}, "measured": ["Measured on InVO4 (phase not stated): density 4.61 g/cm³ (crystalline phase).", "Measured on VInO4 (Cmcm): volume 13.53 Å³/atom (diffraction)."], "structure": {"cell": {"a": 12.863, "b": 3.71, "c": 6.873, "beta": 106.64}, "sites": [["In", "4i", 0.1948, 0, 0.2923], ["V", "4i", 0.0944, 0, 0.7224], ["O", "4i", 0.0439, 0, 0.3523], ["O", "4i", 0.1299, 0, -0.0266], ["O", "4i", 0.2397, 0, 0.6473], ["O", "4i", 0.3824, 0, 0.3101]], "relaxed_in": "r²SCAN", "before_relaxation": {"source": "a guess, made by putting other elements into a known structure and scaling its cell", "space_group": "C2/m", "cell": {"a": 12.718, "b": 3.952, "c": 6.798, "beta": 107.77}, "sites": [["In", "4i", 0.2024, 0, 0.325], ["V", "4i", 0.1049, 0, 0.7377], ["O", "4i", 0.0582, 0, 0.3629], ["O", "4i", 0.141, 0, 0.0294], ["O", "4i", 0.2635, 0, 0.6408], ["O", "4i", 0.3559, 0, 0.2968]]}}, "notes_on_the_results": {"notes": ["DFT reaches this structure both by itself and after a learned potential has taken the relaxation's first steps. No distortion of lower symmetry was looked for, except any that an order of spins or orbitals brings, so the crystal may be unstable against one.", "Through its 6 O, In shares edges with 2 In and 3 V, and corners with 2 In (In–O–In 132°) and 2 V. Through its 6 O, V shares edges with 3 In and 1 V, and corners with 2 In and 2 V (V–O–V 154°).", "The crystal lies 112 meV per atom above another structure of this formula, a measured one (COD 2106117) in space group Cmcm. That structure has a formation energy of −2.281 eV per atom and 13.6 Å³ per atom, and is listed with 12 atoms in its primitive cell. On its own mesh of k-points, that structure's gap is 3.6 eV in r²SCAN.", "No moments survive from a start with parallel spins.", "The band gap is indirect, from a point near k = (0, 0.53, 0) to a point near k = (0.01, 0.26, −0.05). The least direct gap lies at a point near k = (1.01, 0.36, −0.38). Here k is in the reciprocal axes of the conventional cell."]}, "run_times": {"relaxation_and_ground_state": ["The learned potential PET-OMat, first guess at the structure, which DFT may not use (12 atoms): 12 s on 4 vCPUs (AMD EPYC).", "r²SCAN single point, 3 runs (12 atoms): from 12 s (72 k-points, spin-polarised) to 16 s (240 k-points) on 4 vCPUs (AMD EPYC), summing to 42 s.", "r²SCAN relaxation, 2 runs (12 atoms, 72 k-points, 8 steps): 9 to 10 s each on 16 vCPUs (AMD EPYC).", "r²SCAN relaxation (12 atoms, 72 k-points, 2 steps): 9 s on 4 vCPUs (AMD EPYC).", "r²SCAN single point with band energies (12 atoms, 72 k-points, bands at 138 k-points): 11 s on 16 vCPUs (AMD EPYC).", "r²SCAN single point with band energies (12 atoms, 72 k-points, bands at 63 k-points): 15 s on 4 vCPUs (AMD EPYC).", "Together these used 13 vCPU-minutes."]}}